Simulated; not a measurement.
{"formula": "AgBS2", "space_group": "R3c", "property": "Pockels effect", "method": {"name": "r²SCAN perturbation theory for χ⁽²⁾, the Raman tensors, the Born charges and the vibrations at Γ, in a clamped cell at 0 K and at low optical frequency", "program": "The DFT code, with our own scripts for combining those by Veithen, Gonze and Ghosez's formula", "known_error": "In our tests on ten bulk crystals with gaps over 1.5 eV in r²SCAN, a main entry was typically 16% from the measured one and 0.6 to 1.3 times it, but three or four times off against films of AlN and GaN, and other entries were rougher."}, "notes": ["r is in Voigt's notation, with x along a and z along c. Symmetry gives the entries that aren't listed, and all change sign in the inverted crystal.", "Each largest value is over all polarisations of the light and directions of the field. The field's sense, which isn't given, is the one that makes r positive, and its parts' signs follow that.", "A field E changes the refractive index n by −n³rE/2.", "The remaining notes are on the crystal's structure and ground state.", "r²SCAN puts Cu's and Ag's filled d levels too high, so such a compound's gap is typically 0.6 to 1.1 eV too narrow, and can close."], "caution": "The crystal's structure or ground state is in some doubt; see the notes after the results.", "values": {"largest_r_pm_per_V": 3.93, "largest_n3r_pm_per_V": 47.4, "largest_n3r_over_the_permittivity_along_the_field_pm_per_V": 6.76, "of_the_largest_r": {"light_polarised": "at θ = 61° from z and φ = 30° from x", "field": "at θ = 80° from z and φ = 30° from x", "electrons_part_pm_per_V": 3.25, "ions_part_pm_per_V": 0.67, "clamped_permittivity_along_the_field": 7.31, "vibrations_that_give_most": [{"frequency_cm-1": 119, "part_pm_per_V": 0.26, "kinetic_energy": "60% on Ag and 36% on S"}, {"frequency_cm-1": 854, "part_pm_per_V": 0.14, "kinetic_energy": "83% on B and 17% on S"}]}, "of_the_largest_n3r": {"light_polarised": "at θ = 69° from z and φ = 30° from x", "field": "at θ = 76° from z and φ = 30° from x", "refractive_index": 2.316, "r_pm_per_V": 3.81, "electrons_part_pm_per_V": 3.21, "ions_part_pm_per_V": 0.6, "vibrations_that_give_most": [{"frequency_cm-1": 119, "part_pm_per_V": 0.24, "kinetic_energy": "60% on Ag and 36% on S"}, {"frequency_cm-1": 854, "part_pm_per_V": 0.15, "kinetic_energy": "83% on B and 17% on S"}]}, "of_the_largest_n3r_over_the_permittivity": {"light_polarised": "at θ = 72° from z and φ = 30° from x", "field": "at θ = 55° from z and φ = 30° from x", "refractive_index": 2.331, "r_pm_per_V": 3.52, "electrons_part_pm_per_V": 3.09, "ions_part_pm_per_V": 0.43, "clamped_permittivity_along_the_field": 6.6, "vibrations_that_give_most": [{"frequency_cm-1": 119, "part_pm_per_V": 0.19, "kinetic_energy": "60% on Ag and 36% on S"}, {"frequency_cm-1": 854, "part_pm_per_V": 0.13, "kinetic_energy": "83% on B and 17% on S"}]}, "r_pm_per_V": {"r22": -2.45, "r51": 2.34, "r13": 1.2, "r33": -0.79}, "electrons_parts_pm_per_V": {"r22": -2.14, "r51": 1.74, "r13": 1.23, "r33": 0.57}, "ions_parts_pm_per_V": {"r22": -0.32, "r51": 0.6, "r13": -0.04, "r33": -1.36}, "refractive_indices_for_light_polarised": {"across c": 2.376, "along c": 2.001}}, "structure": {"cell": {"a": 15.517, "c": 7.322}, "sites": [["Ag", "18b", 0.0131, 0.4686, 0], ["B", "18b", 0.021, 0.1208, 0.6265], ["S", "18b", 0.0429, 0.2461, 0.6417], ["S", "18b", 0.131, 0.0229, 0.1217]], "relaxed_in": "r²SCAN", "starting_structure": "a guess, made by putting other elements into another crystal's structure, and relaxing or resizing it with learned potentials"}, "ground_state": {"method": "r²SCAN", "program": "dft", "energy_above_hull_meV_per_atom": 0, "magnetic_order": "none"}, "notes_on_the_results": {"notes": ["The electrons' response keeps r²SCAN's own gap, which is about 2.3 eV on its k-mesh, though a mesh can miss the band edges. The cell is clamped, as above its acoustic resonances, so the part that a piezoelectric strain adds is left out.", "The remaining notes are on the crystal's structure and ground state.", "Only estimates put some other structures of this formula higher, so one may still be lower. They rest partly on stored DFT results in the DFT code's r²SCAN+rVV10, shifted by a fit to the scale of the DFT code's r²SCAN, and partly on a structure that a learned potential relaxed, and DFT didn't."]}, "run_times": {"this_property": ["r²SCAN DFPT Raman tensors and χ⁽²⁾ with their ground state (24 atoms, 4×4×4 k-mesh, further k-points of its own for the field's response): 2.7 min on 16 vCPUs (AMD EPYC).", "r²SCAN DFPT Γ-point phonons, permittivity and Born charges with their ground state (24 atoms, 32 k-points, further k-points of its own for the field's response): 95 s on 16 vCPUs (AMD EPYC).", "Together these used 68 vCPU-minutes."]}}